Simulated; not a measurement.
{"material": "amorphous ZrO₂", "defect": "Sc in place of Zr", "method": "These results are calculated by density functional theory, in the hybrid HSE06 unless a key names another functional. The film is modelled by 6 periodic cells, with no surface, which were chosen from 12 for a low energy and a wide gap. First the learned potential PET-MAD-S 1.6 quenched them from the melt at about 70 K/ps, with springs to keep hot anions from pairing. r²SCAN then aged each by keeping whichever of over 100 local disturbances lowered it, and r²SCAN+rVV10 relaxed it to zero stress. Plain r²SCAN then relaxed its atoms once more. Each site is a random Zr atom of a cell. The film only relaxes about the defect, and isn't melted or annealed with it, so an impurity that was there during growth may be bonded otherwise. Our plane-wave PAW DFT code relaxed each charge at fixed volume and spin, first in r²SCAN (500 eV) from distorted starts and from the neighbouring charges' structures, and then in HSE06 (450 eV) from the best of those, at Γ. Spin–orbit coupling and zero-point motion are left out. Charged cells have Kumagai and Oba's correction, and vertical levels that of Gake et al., both in our own code, with the film's dielectric constants from perturbation theory in r²SCAN, at Γ in one to three of its cells.", "known_error": "In our tests, mostly on vacancies, H and main-group guests in oxides and nitrides, a site's thermodynamic level in HSE06 moved by 0.05 eV in VASP at the same structures (root mean square), by 0.2 in a cell four times as large, and by 0.2 with 60% more starts, which moved a mean of six sites by 0.1. Most hardly moved, and a few by 1 eV or more. Those starts moved HSE06's vertical levels by 0.4 eV, and formation energies in both HSE06 and r²SCAN by 0.2, apart from two sites in Si₃N₄. Where we compared them, HSE06's gaps of such cells lay from about 1.5 eV under measured ones (SiO₂ and AlN) to about 1 over (Nb₂O₅), so whether a level near an edge is in a real film's gap isn't settled.", "check_against_measurements": "In HSE06, eleven vertical levels in amorphous oxides were 0.9 eV from measured absorption, photoemission and detrapping energies (root mean square), which misses our bar of 0.6, though an absorption also has the attraction that these leave out. The error in a change was 1.2 eV, against 2.1 for predicting none. HSE06's thermodynamic levels in two silicate glasses failed against redox potentials in melts: under 80% of pairs were in order, and changes were worse than predicting none. A melt compensates each charge and these cells don't, and the errors follow the defect's charge, by about 1 eV for each unit.", "definitions": "A level is the Fermi level at which two relaxed charges are equal in energy, whatever barrier lies between them. A vertical level keeps the atoms of its first charge, and has no attraction between electron and hole. Each method's edges are its own highest filled and lowest empty levels of the same cell with nothing added. They can be tail states, and they and the film's own traps can lie on the miscoordinated atoms that a fast quench leaves. U is the level at which a charge gains an electron less that at which it loses one. It is given only at sites where every carrier is on or beside the defect, and the spin on the Sc changes in both steps with no bond between anions made or broken, so its mean needn't be the difference of the mean levels. A carrier counts as spread if under about half of it lies in a sphere of 15 atoms' volume. So small a cell can't hold a shallow, hydrogen-like state. A state with no unpaired electron is spin-restricted. Each method has its own state of each charge, which is the lowest that it found, except that one with a spread carrier has to be 0.7 eV lower to count, and one with a carrier trapped elsewhere 0.5 eV. Charges that weren't tried can be lower, as the film itself can trap further carriers. A bond is any contact within 0.45 Å of the covalent radii's sum that no third atom bridges at over 80°. Formation energies have the Fermi level at the method's own valence edge, and exchange atoms with hcp Sc and ω-Zr. They leave out what the glass itself gained, where undoing the defect shows a gain. If the Sc held all the change, its formal valence would be the charge plus 4. An atom's spin or share is that in its Voronoi cell.", "charges_tried": ["0", "−1"], "site": "5 of 6", "place_angstrom": [6.74, 1.24, 4.27], "bonds_of_the_Zr_that_was_there_in_r2scan": "O at 1.95, O at 2.09, O at 2.13, O at 2.15, O at 2.27, O at 2.41, O at 2.77 Å", "the_host_cells_atoms_by_number_of_bonds_in_r2scan": {"O": {"2": 2, "3": 42, "4": 27, "5": 1}, "Zr": {"5": 1, "6": 13, "7": 16, "8": 6}}, "structure_before_relaxing_made_from_the_r2scan_host": {"lattice_angstrom": [[11.204, 0.225, 0.148], [0.222, 10.818, -0.21], [0.147, -0.21, 11.094]], "positions_angstrom": {"O1": [10.89, 10.2, 6.5], "O2": [0.36, 4.47, 8.98], "O3": [2.7, 1.7, 4.26], "O4": [1.97, 10.28, 7.81], "O5": [10.08, 2.82, 10.54], "O6": [5.48, 2.83, 4.78], "O7": [5.04, 0.45, 3.21], "O8": [6.17, 8.89, 4.09], "O9": [1.92, 9.09, 10.5], "O10": [4.14, 3.15, 9.76], "O11": [0.84, 1.11, 2.37], "O12": [7.77, 1.85, 2.73], "O13": [2.63, 1.55, 0.39], "O14": [1.19, 3.8, 0.32], "O15": [4.67, 7.08, 9.78], "O16": [3.24, 2.9, 6.46], "O17": [1.28, 7.68, 4.29], "O18": [2.52, 5.21, 7.84], "O19": [7.47, 0.06, 6.06], "O20": [2.7, 5.44, 1.47], "O21": [10.28, 1.81, 4.56], "O22": [6.87, 7.38, 0.7], "O23": [0.3, 4.13, 6.04], "O24": [10.19, 2.56, 7.76], "O25": [10.8, 9.93, 1.43], "O26": [4.38, 7.54, 1.71], "O27": [7.12, 6.85, 3.22], "O28": [11.03, 7.25, 10.78], "O29": [4.79, 0.23, 5.97], "O30": [9.69, 4.94, 4.52], "O31": [9.7, 10.87, 9.05], "O32": [9.7, 5.46, 0.85], "O33": [10.07, 2.91, 2.05], "O34": [9.14, 7.84, 1.9], "O35": [2.51, 10.11, 5.38], "O36": [2.15, 5.13, 4.26], "O37": [9.0, 8.88, 10.55], "O38": [9.23, 0.97, 0.76], "O39": [6.36, 2.26, 7.9], "O40": [8.51, 8.19, 6.68], "O41": [6.8, 10.05, 9.03], "O42": [8.43, 10.26, 3.4], "O43": [9.81, 7.74, 4.38], "O44": [4.18, 0.34, 8.48], "O45": [7.2, 5.64, 5.64], "O46": [0.42, 6.78, 6.59], "O47": [3.89, 7.79, 4.62], "O48": [4.35, 9.53, 10.66], "O49": [1.83, 1.82, 8.64], "O50": [10.95, 10.18, 3.94], "O51": [1.6, 7.66, 1.62], "O52": [2.91, 10.03, 2.82], "O53": [8.48, 4.42, 7.31], "O54": [7.82, 2.66, 5.45], "O55": [4.72, 5.53, 3.45], "O56": [4.66, 5.13, 5.95], "O57": [5.74, 7.42, 6.9], "O58": [7.32, 7.23, 9.29], "O59": [0.99, 1.46, 6.32], "O60": [2.79, 7.69, 7.61], "O61": [0.53, 0.34, 10.2], "O62": [7.14, 1.96, 10.75], "O63": [0.31, 8.46, 8.47], "O64": [6.81, 9.99, 0.74], "O65": [9.6, 6.25, 8.82], "O66": [7.54, 4.67, 2.09], "O67": [2.15, 6.25, 10.26], "O68": [5.98, 4.94, 8.21], "O69": [3.77, 3.03, 2.38], "O70": [11.19, 6.23, 2.79], "O71": [7.97, 4.44, 10.28], "O72": [5.27, 4.54, 0.44], "Zr73": [6.42, 3.89, 6.37], "Zr74": [3.07, 7.94, 0.08], "Zr75": [5.82, 5.89, 1.76], "Zr76": [6.13, 8.51, 10.31], "Zr77": [9.62, 4.12, 9.04], "Zr78": [8.42, 3.24, 0.89], "Zr79": [3.2, 1.03, 2.34], "Zr80": [0.26, 2.06, 0.53], "Zr81": [7.96, 0.06, 10.62], "Zr82": [11.11, 0.8, 8.26], "Zr83": [11.08, 8.49, 2.81], "Zr84": [0.84, 6.49, 8.65], "Zr85": [8.92, 6.85, 10.73], "Zr86": [10.99, 9.47, 10.43], "Zr87": [6.07, 3.49, 9.68], "Zr88": [9.68, 0.8, 2.75], "Zr89": [4.27, 6.28, 7.85], "Zr90": [3.67, 3.69, 4.51], "Zr91": [6.09, 0.3, 7.6], "Zr92": [0.67, 5.75, 0.69], "Zr93": [7.34, 8.83, 2.36], "Zr94": [0.93, 0.61, 4.47], "Zr95": [1.55, 3.49, 7.53], "Zr96": [9.26, 9.5, 5.44], "Zr97": [7.84, 6.55, 7.5], "Zr98": [3.29, 3.73, 0.51], "Zr99": [2.96, 0.88, 6.88], "Zr100": [2.69, -0.08, 9.9], "Zr101": [9.7, 3.31, 5.79], "Zr102": [1.42, 8.63, 6.53], "Zr103": [9.01, 5.92, 2.86], "Zr104": [5.75, 6.85, 4.9], "Zr105": [2.85, 6.77, 3.14], "Zr106": [4.32, 9.78, 4.24], "Zr107": [0.25, 5.83, 4.84], "Sc108": [6.74, 1.24, 4.27]}}, "gap_in_hse06_ev": 5.26, "gap_in_r2scan_ev": 4.09, "levels": [{"charges": "0/−1", "above_valence_edge_in_hse06_ev": 1.19, "below_conduction_edge_in_hse06_ev": 4.07, "above_valence_edge_in_r2scan_ev": 0.43, "notes_on_hse06": ["Here the spin changes on the atoms beside the Sc, and hardly on the Sc itself."]}], "vertical_levels": [{"from_charge": "0", "to_charge": "−1", "above_valence_edge_in_hse06_ev": 2.97, "below_conduction_edge_in_hse06_ev": 2.29}], "states_in_hse06": [{"charge": "0", "unpaired_electrons": 1, "carriers": "on or beside the defect", "lowest_of_the_charges_tried_at_fermi_levels": "below 1.19 eV", "formation_energy_in_r2scan_ev": 2.26, "bonds_of_the_added_Sc": "O at 2.07, O at 2.12, O at 2.12, O at 2.18, O at 2.25, O at 2.43, O at 2.59 Å", "atoms_with_most_spin": [{"atom": "O12", "spin": 0.85, "from_the_added_atom_angstrom": 2.1, "bonds": "Sc at 2.12, Zr at 2.31, Zr at 2.41 Å"}, {"atom": "O38", "spin": 0.11, "from_the_added_atom_angstrom": 4.0, "bonds": "Zr at 1.97, Zr at 2.04, Zr at 2.24 Å"}], "unpaired_electrons_tried_in_either_method": [1], "starts": {"HSE06": 3, "r²SCAN": 9}, "largest_force_ev_per_angstrom": 0.015, "relaxed_positions_of_atoms_that_moved_over_0.15_angstrom": {"O12": [7.73, 2.0, 2.84], "O31": [9.77, 10.85, 9.2], "O38": [8.76, 0.99, 1.03], "O60": [2.96, 7.77, 7.43], "Zr84": [0.69, 6.41, 8.64], "Sc108": [6.64, 1.17, 4.46]}}, {"charge": "−1", "unpaired_electrons": 0, "lowest_of_the_charges_tried_at_fermi_levels": "above 1.19 eV", "formation_energy_in_r2scan_ev": 2.68, "correction_included_in_hse06_ev": 0.15, "bonds_of_the_added_Sc": "O at 1.94, O at 2.07, O at 2.12, O at 2.19, O at 2.47, O at 2.63 Å", "unpaired_electrons_tried_in_either_method": [0], "starts": {"HSE06": 1, "r²SCAN": 7}, "largest_force_ev_per_angstrom": 0.018, "relaxed_positions_of_atoms_that_moved_over_0.15_angstrom": {"O19": [7.52, -0.07, 6.23], "O60": [2.94, 7.75, 7.46], "Sc108": [6.73, 1.36, 4.17]}}]}